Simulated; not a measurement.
{"fragment": "I", "formula": "I", "covered_by": "I*, 5 in the cell, or 4.9 a nm²", "face": "IrAl(110)", "about": "Part of a network of reactions for the thermal atomic layer deposition of IrAl on itself. The slab was cut from the crystal at rev-vdW-DF2's lattice (a = 3.006 Å), and is 6.5 Å thick, with its lowest 50% of atoms held and Al and Ir outermost. In rev-vdW-DF2 it had the lowest surface energy, by only 1 to 3%, of 8 endings of 5 low-index faces that aren't polar, each in its smallest cell, at chemical potentials midway between those of the film's equilibria with its two neighbouring solids. In rev-vdW-DF2's tests of this slab with Cl, CO and an adatom, a finer k-mesh than the energies' moved an energy of adsorption by up to 0.04 eV (2.2%), a wider cell (where the site was the same) by 0.02 eV (1.0%), and more held layers by 0.08 eV (4.1%), where the percentages are of those energies' mean size.", "method": "Plane-wave PAW DFT in our DFT code. rev-vdW-DF2 made the structures and vibrations, from starts that learned potentials proposed, and r²SCAN+rVV10, optB88-vdW and RPBE are single points on those structures. optB88-vdW is close kin to rev-vdW-DF2, so their agreement shows little. RPBE has no dispersion, so it binds large fragments too weakly, to the slab and to each other. A star marks what is adsorbed. Energies are electronic, with no zero-point energy unless they say so. PET-MAD ran with D3 dispersion. The slab is Al32Ir32, with its lowest 32 atoms held, in a cell of 1.02 nm² by 22.5 Å, with a dipole correction. Its k-mesh is 2×2 shifted for structures and 3×3 for energies, which are extrapolated from a Gaussian smearing of 0.2 eV. Each energy had a search for lower electronic states. rev-vdW-DF2's also tested for a magnet, and the other methods have spin only where it found one. In a bond or a structure the slab's atoms are marked (s) and the layer's (l), and z is from the slab's highest atom under the layer alone. Atoms count as bonded within 1.22 times the sum of their covalent radii plus 0.1 Å, and hollows of different stacking aren't told apart. Wavenumbers are with the slab held still, so by the reduced mass the stretch of a bond to one of its atoms is too low, by up to about half where that atom is much the lighter. The layer is held still too, so the stretch of a heavy atom's bond to one of its light atoms can be several times too low. The layer's copies are spectators, and whatever the equation names is added to them. Every structure has that same count, which stay whole on the slab but are arranged anew, and its energy is taken against the layer alone, as its own search arranged it, which needn't be the lowest way. What is added can squeeze the spectators into the rest of a small cell, which can cost more than on a wide face at this coverage. Only a metal atom that is added, bare or in a complex, may bond to spectators, and not if one of its ligands is their like. Any other bond to one counts as another species, and so as another step. Whether such a layer would form, or last at a process's temperature, isn't tested here.", "the_layer_alone_in_rev-vdW-DF2": {"copies_by_their_bonds": {"I to 1 Al and 2 Ir": 3, "I to 1 Al and 1 Ir": 2}}, "known_errors": ["Against 9 binding energies of H, O and small molecules on Ru, Rh and Ir, derived from measurements, the mean absolute error was 0.33 eV (29% of the mean size) in rev-vdW-DF2, 0.49 (43%) in r²SCAN+rVV10, 0.33 (29%) in optB88-vdW and 0.29 (25%) in RPBE. In rev-vdW-DF2, all of them were too strong. RPBE's error is mostly that of NH₃ and two alkanes, which it binds too weakly or not at all. In rev-vdW-DF2, 7 differences between them of over 0.2 eV (0.61 on average) were 25% off, and 100% had the right sign. So rev-vdW-DF2 missed our pass mark (0.2 eV and 25%, with differences under 50% off and 85% right in sign). Trends between faces are barely tested. No measured case had a halogen, a precursor or a large ligand, or was on Mo or a compound.", "That check is of clean faces. Among spectators only two values were checked, water's binding among O on Ru and CO's barrier to burning among O on Rh (with 0.44 of a layer, against the measured 0.5), and the mean absolute error was 0.18 eV (20% of the mean size) in rev-vdW-DF2, 0.33 (37%) in r²SCAN+rVV10, 0.18 (21%) in optB88-vdW and 0.27 (30%) in RPBE. These are too few for a pass.", "A lower arrangement may exist. A fragment that is no step's reactant has seldom had such a start.", "Of 161 random states and tops on covered faces, a search twice as long from another seed found one lower by over 0.1 eV for 29 (18%), by 1.12 eV at most, and only a higher one for 25. It found one for 1 of the 2 that had none.", "In 14 random cases with no spin in the narrower cells, VASP's r²SCAN+rVV10 gave the saddles' heights over their two ends within 0.008 eV of this program's on average (1.0% of their mean size), and 0.04 eV at worst."], "search": "The learned potential PET-MAD relaxed 72 starts, and then 32 changes to the lowest. Some were set aside, as it bonded to a spectator (3 starts). Another learned potential relaxed the lowest again. DFT relaxed 4 of the proposed structures.", "reaction": "I(g) → I*", "its_energy_eV": {"covered": {"rev-vdW-DF2": -2.35, "r²SCAN+rVV10": -2.35, "optB88-vdW": -2.37, "RPBE": -1.54, "range": "0.83 eV, 39% of their mean size (0.02 eV without RPBE)", "signs": "agree"}, "clean": {"rev-vdW-DF2": -2.93, "r²SCAN+rVV10": -3.08, "optB88-vdW": -2.84, "RPBE": -2.33}}, "rise_from_the_clean_face_eV": {"rev-vdW-DF2": 0.57, "r²SCAN+rVV10": 0.73, "optB88-vdW": 0.47, "RPBE": 0.79, "range": "0.32 eV, 50% of their mean size (0.26 eV without RPBE)", "signs": "agree"}, "in_rev-vdW-DF2": {"bonded": "I to 1 Al and 1 Ir", "bonded_on_the_clean_face": "I to 1 Al and 2 Ir", "bonds_to_the_slab_Å": {"I1–Ir(s)": [2.77], "I1–Al(s)": [2.82]}, "bader_charge_e": -0.38, "work_function_eV": {"the_layer_alone": 4.8, "with_it": 4.98}, "wavenumbers_cm-1": "53 64 117", "to_the_nearest_spectators_Å": ["I1–I(l) 3.92", "I1–I(l) 4.08", "I1–I(l) 4.27"], "structure_Å": "I1 0.00 0.00 2.32; Al(s) -0.37 1.54 -0.02; Ir(s) 0.57 -0.91 -0.24; I(l) -2.26 -3.20 2.32; I(l) 2.69 3.06 2.10; I(l) -4.22 0.59 2.08"}, "run_times": ["a search for a fragment's layers with the learned potential PET-MAD (74 atoms): 1,020 s on 16 vCPUs (AMD EPYC).", "anneals by molecular dynamics, and relaxations with a learned potential, and not DFT, 2 runs (69 to 70 atoms): 98 to 111 s each on one shared H100.", "relaxations with a learned potential, and not DFT, 3 runs (69 to 70 atoms): 1 s each on one shared H100.", "rev-vdW-DF2 relaxation of a slab in our DFT code, 13 runs (69 to 70 atoms): 30 to 97 s each on 16 vCPUs (AMD EPYC, Intel Xeon).", "rev-vdW-DF2 single point on a slab in our DFT code, with a search for lower electronic states, 5 runs (69 to 70 atoms): 21 to 255 s each on 16 vCPUs (AMD EPYC, Intel Xeon).", "a search for a fragment's poses with the learned potential PET-MAD (65 atoms): 29 s on 16 vCPUs (AMD EPYC).", "a search for a fragment's poses among spectators with the learned potential PET-MAD (70 atoms): 103 s on 16 vCPUs (AMD EPYC).", "r²SCAN+rVV10 single point on a slab in our DFT code, with a search for lower electronic states, 2 runs (69 to 70 atoms): 111 to 121 s each on 16 vCPUs (AMD EPYC, Intel Xeon).", "optB88-vdW single point on a slab in our DFT code, with a search for lower electronic states, 2 runs (69 to 70 atoms): 47 to 49 s each on 16 vCPUs (AMD EPYC, Intel Xeon).", "RPBE single point on a slab in our DFT code, with a search for lower electronic states, 2 runs (69 to 70 atoms): 22 to 38 s each on 16 vCPUs (AMD EPYC).", "rev-vdW-DF2 force constants of an adsorbate by finite differences in our DFT code (70 atoms): 51 s on 16 vCPUs (AMD EPYC)."]}